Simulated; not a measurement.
{"formula": "Sc2TaCo5B2", "space_group": "P4/mbm", "property": "Bader charges", "method": {"name": "r²SCAN, with Bader's analysis of the density", "program": "our DFT code", "known_error": "In our tests on over 100 crystals, our DFT code's and VASP's mean charges of an element differed by 0.01 e in the median, and by about 0.3 e at most, in perchlorates, where our DFT code's match a calculation with all the electrons."}, "notes": ["Sites are numbered by element in the order of the structure's list, and are given only where an element's atoms differ by 0.05 e or more.", "A Bader charge is not an oxidation state: in a salt it's usually smaller, and in an alloy it also counts how the atoms share the space.", "Our own script averages the atoms' charges, and gives any maximum of the density on a bond between two like atoms of a non-metal or metalloid to those atoms.", "Electrons between the atoms, as in an electride, count as an atom's unless the density has a maximum there.", "The values leave out spin–orbit coupling.", "The remaining notes are on the crystal's structure and ground state.", "r²SCAN puts the magnetic metals Cr, Fe and Co too low in energy beside many of their compounds, so one that has been made can seem unstable, most of all where that element is among its competing phases.", "r²SCAN can give a metal moments that are too large, or that the real one lacks, and can choose the wrong order."], "caution": "The crystal's structure or ground state is in some doubt; see the notes after the results.", "values": {"mean_charges_e": {"Sc": 1.57, "Ta": 0.98, "Co": -0.58, "B": -0.61}, "charges_of_unlike_sites_e": {"Co1": -0.29, "Co2": -0.66}, "mean_basin_volumes_Å3": {"Sc": 9.6, "Ta": 14.4, "Co": 13.2, "B": 8.8}}, "structure": {"cell": {"a": 8.845, "c": 3.001}, "sites": [["Sc", "4g", 0.1757, 0.6757, 0], ["Ta", "2a", 0, 0, 0], ["Co", "2c", 0, 0.5, 0.5], ["Co", "8j", 0.0686, 0.2248, 0.5], ["B", "4g", 0.3819, 0.8819, 0]], "relaxed_in": "r²SCAN", "starting_structure": "a calculated one from the Alexandria database"}, "ground_state": {"method": "r²SCAN", "program": "our DFT code", "energy_above_hull_meV_per_atom": 27, "magnetic_order": "ferrimagnetic", "kind_of_order_is_decided_in_this_method": false}, "notes_on_the_results": {"notes": ["The remaining notes are on the crystal's structure and ground state.", "The magnetic order is undecided, since the lowest states are too close to rank with confidence.", "In its magnetic order, a distortion strains the crystal by up to 0.8% and shifts atoms by up to 0.03 Å, which is averaged out in the structure that is given."]}, "run_times": {"this_property": ["Our DFT code, r²SCAN single point with Bader charges, with its SCF unconverged (20 atoms, 352 k-points, spin-polarised): 5.1 min on 16 vCPUs (AMD EPYC).", "Our DFT code, r²SCAN single point with Bader charges (20 atoms, 352 k-points, spin-polarised): 4.7 min on 32 vCPUs (Intel Xeon).", "Together these used 3.9 vCPU-hours."]}}